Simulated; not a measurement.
{"formula": "CsGd(NH2)4", "space_group": "Cc", "property": "altermagnetism and spin splitting", "method": {"name": "r²SCAN", "program": "dft", "known_error": "Its classing of a given order agreed with a second analysis for all 137 antiferromagnets in our tests, and r²SCAN overstated the largest splitting by 40% in the one metal that we set against photoemission (Yang et al., arXiv:2405.12575)."}, "notes": ["These values belong to the calculated collinear order, which may well not be the real one, and another order would have others.", "The remaining notes are on the crystal's structure and ground state.", "The gap in r²SCAN is typically 20 to 30% too narrow, by our tests.", "r²SCAN can choose the wrong magnetic order, or give one to a crystal that really has none."], "structure": {"cell": {"a": 7.285, "b": 18.027, "c": 5.877, "beta": 112.59}, "sites": [["Cs", "4a", 0, 0.1918, 0], ["Gd", "4a", -0.0117, 0.4342, 1.0014], ["N", "4a", 0.2115, 0.3469, 0.9339], ["N", "4a", 0.1839, 0.4585, 0.4331], ["N", "4a", 0.29, 0.0408, 0.071], ["N", "4a", 0.2915, 0.1586, 0.5885], ["H", "4a", 0.1809, 0.3135, 0.784], ["H", "4a", 0.1531, 0.0173, 1.0233], ["H", "4a", 0.1438, 0.1594, 0.5559], ["H", "4a", 0.1854, 0.4246, 0.573], ["H", "4a", 0.2813, 0.0726, 0.9234], ["H", "4a", 0.3378, 0.374, 0.9455], ["H", "4a", 0.3257, 0.4776, 0.4851], ["H", "4a", 0.3566, 0.181, 0.7608]], "relaxed_in": "r²SCAN", "starting_structure": "a guess, made by putting other elements into another crystal's structure, and relaxing or resizing it with learned potentials"}, "values": {"is_altermagnet": true, "largest_spin_moment_within_a_sphere_μB": 6.89, "wave_type": "d", "mean_splitting_in_the_top_1_eV_of_filled_states_eV": 0.006, "mean_splitting_in_the_bottom_1_eV_of_empty_states_eV": 0.002, "largest_splitting_in_those_filled_states_eV": 0.048, "is_clearly_below_other_sorts_of_order": false, "best_other_order_less_best_altermagnet_meV_per_magnetic_atom": null}, "ground_state": {"method": "r²SCAN", "program": "dft", "energy_above_hull_meV_per_atom": 0, "magnetic_order": "antiferromagnetic"}, "notes_on_the_results": {"notes": ["In the calculated order, spins are opposed in all of the Gd–Gd pairs at 3.78 Å. The real crystal's pattern can be another.", "It is an altermagnet, of d-wave type. No translation or inversion takes one spin's atoms to the other's, but a glide reflection does. So the two spins' bands are split, with a sign that changes across two surfaces through Γ. Of the orders that were searched, the best that isn't an altermagnet came out no higher than it. That compares the best order of each sort on the structure and k-points of the search's rougher runs, and so leaves out what each gains by relaxing. The two oppose about the same shares of the near pairs of spins, so a list of orders by those shares may show them as one. An order that alternates from cell to cell is no altermagnet. For each of the 5 distinct ways to double the cell, the one that is most like this order was also run, with no atom moved from this order's own relaxed structure. The lowest of those, which alternates across the (010) planes, lies within 0.5 meV per Gd of it, which is too close to rank.", "The splittings leave out spin–orbit coupling, and are between each band and the same band of the other spin at its k-point. A mean splitting is over a mesh of 251 k-points that is skewed to keep off the planes where symmetry allows no splitting. The largest splitting found in the top 1 eV of the filled states is 0.048 eV, between −0.32 and −0.27 eV from the valence top, at a point near k = (0.33, 0.5, 0). Bands are paired in order of energy, which understates a splitting where they cross. Here k is in the reciprocal axes of the conventional cell."]}, "run_times": {"this_property": ["r²SCAN single point with band energies (28 atoms, 120 k-points, bands at 125 k-points, spin-polarised): 81 s on 16 vCPUs (Intel Xeon).", "r²SCAN single point, 6 runs (spin-polarised): from 25 s (28 atoms, 48 k-points) to 64 s (56 atoms, 24 k-points) on 16 vCPUs (Intel Xeon), summing to 4.3 min.", "Together these used 91 vCPU-minutes."]}}